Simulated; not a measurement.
{"formula": "Rh3Ir2Cu", "space_group": "P4/mmm", "property": "plasma frequency and Fermi velocity", "method": {"name": "r²SCAN", "program": "The DFT code and BoltzTraP2 26.3.1", "known_error": "In our tests on 28 metals, its plasma frequencies missed the measured ones by 13% in the median and were mostly too high, most of all in the magnets Fe and FeSn, at 1.7 and 2.6 times the measured."}, "notes": ["BoltzTraP2 interpolated the bands from 598 irreducible k-points. The sums over the Fermi surface are at 300 K, without spin–orbit coupling. The plasma frequency is Drude's, unscreened. All electrons are taken to have one mean free path λ, which isn't calculated. Correlations that make electrons heavier are left out."], "values": {"plasma_frequency_eV": 6.79, "rms_fermi_velocity_1e5_m_per_s": 4.89, "resistivity_times_mean_free_path_1e-16_ohm_m2": 5.6, "lowest_plasma_frequency_eV": 5.91, "highest_plasma_frequency_eV": 7.2, "resistivity_times_mean_free_path_along_best_axis_1e-16_ohm_m2": 5.07, "resistivity_times_mean_free_path_along_worst_axis_1e-16_ohm_m2": 7.08}, "structure": {"cell": {"a": 2.701, "c": 11.152}, "sites": [["Rh", "1a", 0, 0, 0], ["Rh", "2g", 0, 0, 0.3385], ["Ir", "2h", 0.5, 0.5, 0.1731], ["Cu", "1d", 0.5, 0.5, 0.5]], "relaxed_in": "r²SCAN", "starting_structure": "a calculated one from the Alexandria database"}, "ground_state": {"method": "r²SCAN", "program": "dft", "energy_above_hull_meV_per_atom": 31, "magnetic_order": "none"}, "notes_on_the_results": {"notes": ["The plasma frequency is 7.20 eV in the ab plane and 5.91 along c, with a root mean square of 6.79. On their own k-mesh, these sums have 1.00 states per eV and atom at the Fermi level.", "The resistivity times λ is 5.07 × 10⁻¹⁶ Ω m² in the ab plane and 7.08 along c, with a harmonic mean of 5.60."]}, "run_times": {"this_property": ["r²SCAN single point with band energies, 4 runs (6 atoms, 600 k-points): from 15 s (bands at 98 k-points) to 22 s (bands at 320 k-points) on 4 vCPUs (AMD EPYC), summing to 75 s.", "r²SCAN single point with band energies (6 atoms, 600 k-points, bands at 598 k-points): 9 s on 16 vCPUs (AMD EPYC).", "BoltzTraP2, band interpolation and Boltzmann transport, 3 runs (6 atoms): from 10 s (12 bands, 98 irreducible k-points) to 15 s (13 bands, 598 irreducible k-points) on 4 vCPUs (Intel Xeon), summing to 38 s.", "Together these used 9.9 vCPU-minutes."]}}